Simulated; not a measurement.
{"formula": "LaRhIn3", "space_group": "Pnma", "property": "relaxed structure and formation energy", "method": {"name": "r²SCAN", "program": "dft", "known_error": "On alloys and other crystals with few anions or none in our tests, it missed measured formation enthalpies by 0.05 eV per atom and volumes by 1.5% on average. Its competing phases and elements may have used any of our builds. Put on one zero, their energies agreed within 0.13 meV per atom in nine of ten, but about one magnetic run in fifty ended in another state."}, "notes": ["A learned potential took the relaxation's first steps, and DFT finished it. No distortion of lower symmetry was looked for, except any that an order of spins or orbitals brings, so the crystal may be unstable against one.", "The hull is built from a list of measured and predicted phases of these elements, in the same method. Most of those were relaxed by a learned potential and then loosely by DFT, which in a few left the potential's cell as it was.", "In our tests the cohesive energies of 22 transition metals missed by 0.4 eV per atom on average, and a compound carries its elements' errors in proportion.", "The states at the Fermi level are averaged over about 0.1 eV.", "A label such as In1 counts that element's sites, in the structure's order.", "The formation energy is relative to double hcp La, fcc Rh and tetragonal In.", "Our list of phases has no other structure of this formula, so none was compared."], "structure": {"cell": {"a": 9.116, "b": 4.511, "c": 11.684}, "sites": [["La", "4c", 0.2004, 0.25, 0.0076], ["Rh", "4c", 0.1146, 0.25, 0.3566], ["In", "4c", 0.0543, 0.25, 0.5859], ["In", "4c", 0.3547, 0.25, 0.7135], ["In", "4c", 0.3942, 0.25, 0.2926]], "relaxed_in": "r²SCAN", "before_relaxation": {"source": "a calculated one from the Alexandria database", "space_group": "Pnma", "cell": {"a": 9.19, "b": 4.525, "c": 11.732}, "sites": [["La", "4c", 0.202, 0.25, 0.0067], ["Rh", "4c", 0.1176, 0.25, 0.3573], ["In", "4c", 0.0537, 0.25, 0.5866], ["In", "4c", 0.3521, 0.25, 0.7121], ["In", "4c", 0.3983, 0.25, 0.2951]]}}, "values": {"formation_energy_eV_per_atom": -0.648, "energy_above_hull_meV_per_atom": 37, "cohesive_energy_eV_per_atom": 3.96, "band_gap_eV": 0.0, "states_at_fermi_level_per_eV_per_atom": 0.52, "unenhanced_sommerfeld_coefficient_mJ_per_K2_per_mol_of_atoms": 1.22, "density_g_per_cm3": 8.1, "volume_Å3_per_atom": 24.02, "magnetic_order": "none", "dimensions_of_bonding": 3, "is_polar": false, "nearest_neighbours_Å": {"Rh–In": 2.66, "La–In": 3.3}, "neighbours": {"La": "11 In at 3.30 to 4.08 Å and 2 Rh at 3.32 Å", "Rh": "7 In at 2.66 to 2.82 Å and 2 La at 3.32 Å", "In1": "3 Rh (1 at 2.73 and 2 at 2.81 Å), 6 In at 2.97 to 3.34 Å and 3 La (2 at 3.30 and 1 at 3.41 Å) [distorted cuboctahedron]", "In2": "2 Rh at 2.82 Å, 6 In at 2.97 to 3.33 Å and 4 La (2 at 3.34, 1 at 3.71 and 1 at 4.08 Å)", "In3": "2 Rh at 2.66 Å (155° apart), 6 In (2 at 3.21, 2 at 3.33 and 2 at 3.34 Å) and 4 La (2 at 3.48, 1 at 3.64 and 1 at 3.77 Å) [distorted cuboctahedron]"}, "lowest_mixture_of_other_formulas": [{"formula": "LaRhIn4", "space_group": "Cmcm", "share_of_atoms": 0.6, "formation_energy_eV_per_atom": -0.627, "structure_is_from": "Alexandria"}, {"formula": "LaRhIn2", "space_group": "Cmcm", "share_of_atoms": 0.4, "formation_energy_eV_per_atom": -0.772, "structure_is_from": "the Materials Project"}], "energy_above_that_mixture_meV_per_atom": 37}, "notes_on_the_results": {"notes": ["No lower state came from starting with parallel or opposed spins."]}, "run_times": {"relaxation_and_ground_state": ["The learned potential PET-MAD, first guess at the structure, which DFT may not use (20 atoms): 7 s on 4 vCPUs (AMD EPYC).", "r²SCAN single point, 2 runs (20 atoms): 39 s (72 k-points, light settings) and 75 s (24 k-points, spin-polarised) on 4 vCPUs (Intel Xeon).", "r²SCAN single point, 9 runs: from 10 s to 41 s (both of those: 20 atoms, 72 k-points, spin-polarised, light settings) on 16 vCPUs, summing to 3.8 min.", "r²SCAN relaxation (20 atoms, 84 k-points, 6 steps): 39 s on 16 vCPUs (Intel Xeon).", "r²SCAN single point with band energies (20 atoms, 108 k-points, bands at 102 k-points): 24 s on 16 vCPUs (AMD EPYC).", "Together these used 85 vCPU-minutes."]}}